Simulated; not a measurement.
{"material": "amorphous SiO₂/largely crystalline HfO₂ with an oxide layer of 75% Ti and 25% Mo", "family": "dipole layers between amorphous silica and largely crystalline hafnia", "design": {"dopant": "Ti", "codopant": "Mo", "share": 25}, "added_cations_1e14_per_cm2": {"Mo": 1.81, "Ti": 5.44}, "method": "Learned potentials made this structure. NEP89 quenched the two films, and PET-MAD relaxed them, and then, with every mass set to 25 u, melted the middle of the stack at 5000 K, held it at 3200 K for 4.5 ps, cooled it to 1400 K in 9 ps and then to 100 K, and relaxed it. r²SCAN at 500 eV (PAW, Γ point, dipole correction) then relaxed it for up to 12 steps, towards 0.12 eV/Å. Atoms tagged 0 stayed where the potentials put them, and those tagged 2 moved as one body. The undoped stacks' and crystalline oxides' values were calculated beforehand in the DFT code, with the same PAW files. A threshold shift is the vacuum step of a blank, which is the same stack with a layer of HfO₂, less this stack's.", "check_against_measurements": "This method missed its check: for six elements, differences between mean shifts were 0.32 V off, where 0.25 was allowed and predicting no change gives 0.44. That supports a large change's direction, and not its size. The other quantities are unchecked. No measured shift was compared for Mo. Measured with Ti alone, in other stacks: about +0.25 V for 1 nm of its oxide (Maeng et al., Applied Physics Letters 96, 082905, 2010).", "limits": "There is no silicon channel, gate metal or fixed charge, and the layer was put at the interface by hand. The potentials have no explicit long-range electrostatics. PET-MAD's energies favour large dipoles more than r²SCAN's do, so it probably exaggerates differences between layers. The slab's free faces can set its gap. The melt's height is fixed by an assumed volume for each oxide, which the added thickness mostly repeats.", "note": "This is one small glass. Its step scatters from glass to glass by 0.6 to 1.2 V, depending on the layer, so only the mean of many is a prediction. A state's shares are as the DFT code divides it among the atoms, and another division would give other shares.", "zero_of_the_shifts": "The blank only adds HfO₂ to HfO₂, which should shift nothing, yet its vacuum step lies 0.26 ± 0.05 V from that of the stack with no layer, for an unknown cause. So the zero of these shifts is unsure by about that much, and those from the blank were mostly more negative than the measured ones. This layer's mean shift is negative from the blank and positive from the stack with no layer, so the calculation doesn't show which way it moves a threshold.", "threshold_shift_of_all_cells_V": {"mean": -0.128, "standard_error": 0.061, "cells": 125, "mean_from_the_stack_with_no_layer": 0.131}, "r2SCAN": {"vacuum_step_hafnia_less_silica_eV": -1.598, "slab_gap_eV": 2.762, "highest_filled_state_shares": {"O": 0.92, "Si": 0.0, "Hf": 0.06, "Mo": 0.0, "Ti": 0.02}, "lowest_empty_state_shares": {"O": 0.38, "Si": 0.02, "Hf": 0.02, "Mo": 0.55, "Ti": 0.04}, "threshold_shift_V": 0.027, "largest_force_left_eV_per_angstrom": 1.447, "dopants": {"Mo": {"effective_coordination_number": 3.99, "oxygen_bond_angstrom": 1.804, "share_of_its_oxygens_on_Si": 0.33, "share_of_its_oxygens_on_Hf": 0.33}, "Ti": {"effective_coordination_number": 4.35, "oxygen_bond_angstrom": 1.872, "share_of_its_oxygens_on_Si": 0.33, "share_of_its_oxygens_on_Hf": 0.54}}, "Si_O_Si_bridges": 42, "oxygens_on_one_Si": 12, "O_O_bonds": 0}, "structure_from_the_learned_potentials": {"cell_angstrom": [10.5, 10.5, 29.0], "elements": "O Si Si O O Si Si O O Si O O O O O O Si Si O O O O O Si O O O O O Si O O Si Si Si O O O O O Si O Si O O Si O Si O O O O O O Si Si Si O Si O Si O O O O O Si Si Si O O O O O O O Hf O O Hf Hf O Hf O Hf O O Hf O O O Hf O O Hf O Hf O O Hf O O O O Hf O O O Hf Hf O O O Hf O Hf O Hf O O O Hf O Hf O Hf O O O Hf O O Hf O O Hf O Hf O O O Hf O O O Mo O O O O O Mo Ti Ti O O O O Ti Ti Ti Ti O O O O O O O O", "tags": "01110110100100100000110011110000010110001101001101000110001101001101100012212112121121211212222111121122221221122221211121122112121112212211212211111111111111111111111111", "positions_angstrom": [[3.617, 1.126, 7.282], [10.036, 0.71, 14.631], [8.252, 0.867, 12.01], [8.611, 1.253, 10.441], [2.63, 7.328, 5.456], [6.679, 4.668, 10.774], [1.804, 1.023, 10.766], [6.095, 4.151, 5.693], [4.591, 9.744, 13.243], [1.507, 3.139, 6.078], [9.418, 0.23, 5.909], [1.755, 8.098, 9.855], [2.141, 4.634, 5.839], [0.182, 6.115, 5.901], [6.165, 3.248, 10.097], [10.441, 2.784, 5.746], [6.279, 2.517, 5.883], [1.749, 6.162, 6.232], [7.219, 9.412, 6.761], [8.988, 1.961, 7.832], [1.645, 1.968, 12.049], [9.329, 1.204, 13.214], [2.459, 2.173, 5.182], [8.832, 9.543, 6.862], [6.272, 4.268, 12.28], [4.529, 8.187, 11.078], [8.397, 7.457, 10.726], [10.492, 8.476, 11.795], [9.32, 8.074, 6.466], [2.61, 7.685, 8.551], [4.846, 8.746, 6.222], [6.202, 2.205, 7.482], [6.778, 5.261, 6.683], [8.867, 8.336, 12.027], [9.443, 6.507, 6.837], [0.507, 0.865, 9.774], [6.848, 1.608, 12.36], [1.699, 2.822, 7.673], [9.465, 6.393, 8.469], [7.808, 2.2, 5.431], [8.837, 0.288, 17.362], [5.917, 6.059, 10.411], [3.26, 8.761, 5.999], [0.129, 6.073, 10.714], [5.09, 1.649, 5.166], [9.194, 1.832, 6.208], [2.947, 1.586, 9.765], [0.989, 7.384, 11.106], [9.324, 9.931, 8.361], [8.254, 4.885, 10.434], [3.969, 6.852, 8.865], [2.619, 8.9, 7.477], [6.53, 4.688, 8.183], [8.657, 3.764, 13.531], [5.834, 2.788, 12.84], [3.077, 2.262, 8.309], [6.088, 8.315, 7.128], [6.265, 6.781, 6.638], [9.149, 6.179, 10.044], [1.079, 1.362, 14.629], [3.602, 1.123, 5.651], [4.271, 2.403, 12.726], [8.343, 5.433, 6.338], [1.749, 6.509, 7.839], [8.096, 9.755, 11.977], [7.918, 9.614, 16.736], [5.746, 3.326, 8.56], [9.485, 0.911, 9.098], [5.185, 7.36, 9.82], [5.972, 8.356, 8.761], [3.092, 10.142, 5.149], [4.138, 3.494, 8.409], [7.046, 5.687, 14.861], [0.394, 8.06, 21.828], [0.443, 9.811, 23.783], [9.285, 7.811, 19.462], [1.809, 9.809, 22.308], [9.621, 9.622, 14.666], [5.231, 2.242, 18.054], [7.058, 2.803, 22.326], [8.122, 6.714, 18.392], [5.647, 1.058, 21.838], [8.578, 3.41, 17.87], [1.787, 2.811, 20.23], [9.65, 4.554, 23.418], [6.494, 8.167, 15.204], [8.502, 9.807, 23.848], [0.796, 4.423, 19.579], [0.394, 6.104, 14.44], [8.169, 4.552, 22.04], [2.379, 8.54, 13.99], [7.058, 6.304, 22.326], [3.245, 9.808, 23.842], [8.504, 6.307, 23.848], [1.809, 2.808, 22.305], [6.894, 9.785, 20.265], [0.689, 8.071, 19.572], [4.798, 5.208, 16.426], [3.591, 10.08, 16.27], [7.061, 9.805, 22.322], [1.558, 9.806, 20.144], [1.89, 1.473, 17.916], [5.688, 2.803, 23.798], [5.642, 4.552, 21.84], [1.808, 6.31, 22.308], [2.924, 8.06, 22.024], [9.986, 2.77, 19.168], [8.172, 8.055, 22.034], [9.648, 8.056, 23.418], [5.815, 4.529, 19.736], [4.034, 4.659, 19.106], [5.644, 8.048, 21.839], [8.502, 2.802, 23.851], [9.65, 1.056, 23.417], [5.689, 6.301, 23.799], [0.776, 1.12, 19.513], [0.392, 4.558, 21.826], [6.207, 1.016, 19.453], [2.308, 6.305, 15.814], [6.496, 7.813, 17.978], [0.445, 2.809, 23.784], [3.415, 5.942, 17.723], [1.639, 4.789, 17.757], [4.391, 4.557, 23.42], [5.687, 9.805, 23.789], [0.317, 5.863, 16.488], [1.43, 6.292, 20.172], [2.926, 1.057, 22.022], [6.816, 2.839, 20.21], [4.391, 8.056, 23.42], [6.693, 6.399, 20.155], [4.155, 6.571, 13.877], [5.625, 9.383, 16.664], [2.922, 4.561, 22.024], [0.444, 6.307, 23.784], [2.351, 8.491, 16.032], [0.397, 1.063, 21.826], [4.392, 1.056, 23.418], [3.467, 2.204, 15.382], [9.404, 1.242, 16.106], [8.175, 1.055, 22.031], [5.518, 8.231, 19.696], [3.246, 2.808, 23.835], [3.245, 6.31, 23.839], [1.106, 9.957, 16.287], [3.412, 8.863, 12.461], [9.059, 7.086, 16.496], [7.854, 1.306, 18.243], [1.247, 7.534, 17.634], [7.215, 2.997, 16.403], [3.875, 7.369, 19.102], [7.789, 4.103, 14.926], [2.618, 2.502, 13.576], [2.23, 0.909, 16.277], [5.858, 0.708, 15.87], [2.187, 6.95, 12.114], [9.71, 5.255, 18.437], [9.335, 4.267, 16.131], [2.116, 6.04, 13.884], [8.405, 8.303, 15.155], [5.262, 6.544, 15.246], [5.318, 2.312, 16.225], [2.29, 4.247, 13.66], [8.51, 7.626, 13.437], [2.446, 10.103, 11.492], [9.988, 10.426, 18.445], [7.215, 4.804, 18.283], [4.282, 7.725, 16.462], [6.084, 3.113, 14.432], [5.114, 9.981, 18.571]]}, "structure_after_r2SCAN": {"cell_angstrom": [10.5, 10.5, 29.0], "elements": "O Si Si O O Si Si O O Si O O O O O O Si Si O O O O O Si O O O O O Si O O Si Si Si O O O O O Si O Si O O Si O Si O O O O O O Si Si Si O Si O Si O O O O O Si Si Si O O O O O O O Hf O O Hf Hf O Hf O Hf O O Hf O O O Hf O O Hf O Hf O O Hf O O O O Hf O O O Hf Hf O O O Hf O Hf O Hf O O O Hf O Hf O Hf O O O Hf O O Hf O O Hf O Hf O O O Hf O O O Mo O O O O O Mo Ti Ti O O O O Ti Ti Ti Ti O O O O O O O O", "tags": "01110110100100100000110011110000010110001101001101000110001101001101100012212112121121211212222111121122221221122221211121122112121112212211212211111111111111111111111111", "positions_angstrom": [[3.617, 1.126, 7.282], [10.17, 1.037, 14.437], [8.317, 1.007, 11.922], [8.603, 1.325, 10.346], [2.63, 7.328, 5.456], [6.726, 4.734, 10.687], [1.838, 1.017, 10.733], [6.095, 4.151, 5.693], [4.762, 10.023, 13.069], [1.507, 3.139, 6.078], [9.418, 0.23, 5.909], [1.758, 8.172, 9.811], [2.141, 4.634, 5.839], [0.182, 6.115, 5.901], [6.192, 3.282, 10.09], [10.441, 2.784, 5.746], [6.279, 2.517, 5.883], [1.749, 6.162, 6.232], [7.219, 9.412, 6.761], [8.988, 1.961, 7.832], [1.75, 2.065, 11.948], [9.496, 1.408, 12.985], [2.459, 2.173, 5.182], [8.832, 9.543, 6.862], [6.372, 4.424, 12.217], [4.558, 8.256, 11.03], [8.385, 7.537, 10.714], [10.475, 8.703, 11.653], [9.32, 8.074, 6.466], [2.61, 7.685, 8.551], [4.846, 8.746, 6.222], [6.202, 2.205, 7.482], [6.778, 5.261, 6.683], [8.876, 8.496, 11.944], [9.443, 6.507, 6.837], [0.515, 0.868, 9.77], [6.97, 1.77, 12.357], [1.699, 2.822, 7.673], [9.465, 6.393, 8.469], [7.808, 2.2, 5.431], [8.99, 0.781, 17.172], [5.942, 6.103, 10.353], [3.26, 8.761, 5.999], [0.131, 6.221, 10.748], [5.09, 1.649, 5.166], [9.194, 1.832, 6.208], [2.972, 1.561, 9.729], [0.974, 7.564, 11.077], [9.324, 9.931, 8.361], [8.302, 4.943, 10.391], [3.969, 6.852, 8.865], [2.619, 8.9, 7.477], [6.53, 4.688, 8.183], [8.762, 3.947, 13.607], [5.975, 2.957, 12.79], [3.077, 2.262, 8.309], [6.088, 8.315, 7.128], [6.265, 6.781, 6.638], [9.164, 6.263, 10.047], [1.221, 1.65, 14.492], [3.602, 1.123, 5.651], [4.429, 2.535, 12.584], [8.343, 5.433, 6.338], [1.749, 6.509, 7.839], [8.083, 9.899, 11.944], [8.146, 10.024, 16.597], [5.746, 3.326, 8.56], [9.51, 0.92, 9.068], [5.177, 7.392, 9.81], [5.972, 8.356, 8.761], [3.092, 10.142, 5.149], [4.138, 3.494, 8.409], [7.115, 5.989, 14.693], [0.739, 8.688, 21.594], [0.788, 10.439, 23.549], [9.625, 8.432, 19.192], [2.154, 10.438, 22.074], [9.842, 9.93, 14.524], [5.178, 2.248, 17.763], [7.403, 3.431, 22.092], [8.41, 7.285, 18.221], [5.991, 1.686, 21.604], [8.396, 3.891, 18.075], [1.988, 3.398, 20.009], [9.994, 5.182, 23.184], [6.644, 8.528, 15.106], [8.846, 10.435, 23.614], [0.898, 4.965, 19.438], [0.395, 5.865, 14.295], [8.514, 5.181, 21.806], [2.406, 9.069, 13.89], [7.402, 6.932, 22.092], [3.589, 10.436, 23.608], [8.848, 6.935, 23.614], [2.153, 3.437, 22.071], [7.199, 10.384, 20.049], [0.998, 8.636, 19.399], [4.745, 5.545, 16.01], [3.763, 10.436, 16.19], [7.406, 10.433, 22.088], [1.863, 10.411, 19.913], [1.999, 2.045, 17.664], [6.032, 3.431, 23.565], [5.987, 5.18, 21.606], [2.152, 6.938, 22.074], [3.269, 8.688, 21.79], [10.087, 3.302, 19.107], [8.517, 8.683, 21.801], [9.993, 8.684, 23.184], [5.851, 5.38, 19.491], [4.235, 4.658, 18.604], [5.988, 8.676, 21.605], [8.847, 3.431, 23.618], [9.995, 1.684, 23.183], [6.033, 6.929, 23.565], [0.954, 1.699, 19.296], [0.737, 5.186, 21.593], [6.296, 1.513, 19.263], [2.273, 6.715, 15.55], [6.796, 8.352, 17.797], [0.79, 3.437, 23.55], [3.55, 6.189, 17.49], [1.698, 5.16, 17.572], [4.736, 5.185, 23.186], [6.032, 10.433, 23.555], [0.365, 6.096, 16.312], [1.732, 6.835, 19.973], [3.271, 1.685, 21.788], [7.01, 3.594, 19.695], [4.736, 8.684, 23.186], [7.218, 7.051, 20.016], [4.276, 7.234, 13.669], [5.77, 9.747, 16.532], [3.267, 5.19, 21.79], [0.789, 6.935, 23.551], [2.524, 8.858, 15.936], [0.742, 1.691, 21.592], [4.737, 1.684, 23.185], [3.61, 2.414, 15.14], [9.488, 1.63, 15.836], [8.52, 1.683, 21.798], [5.887, 8.7, 19.547], [3.59, 3.436, 23.601], [3.59, 6.938, 23.606], [1.264, 10.289, 16.263], [3.564, 9.02, 12.477], [9.361, 7.513, 16.313], [7.959, 1.733, 18.086], [1.758, 7.898, 17.624], [7.181, 3.425, 16.469], [4.683, 7.051, 19.147], [7.864, 4.409, 14.948], [2.776, 2.666, 13.39], [2.356, 1.252, 16.134], [6.113, 0.952, 15.564], [2.113, 7.165, 12.15], [9.762, 5.729, 18.408], [9.308, 4.629, 16.202], [2.077, 6.138, 13.752], [8.566, 8.711, 15.039], [5.392, 6.937, 15.008], [5.431, 2.494, 16.009], [2.585, 4.452, 13.459], [8.664, 7.846, 13.417], [2.497, 10.143, 11.434], [10.162, 11.032, 18.259], [7.195, 5.537, 17.996], [4.431, 8.035, 16.431], [6.226, 3.359, 14.364], [5.237, 10.311, 18.508]]}, "run_times": ["melt and quench of 2 cells with the learned potential PET-MAD, 64 runs (170 atoms): 2,052 to 5,872 s each on 4 vCPUs (AMD EPYC, Intel Xeon).", "r²SCAN relaxation, 127 runs (170 atoms): 117 to 719 s each on 16 vCPUs (AMD EPYC, Intel Xeon).", "HSE06 single point, 4 runs (170 atoms): 478 to 1,026 s each on 16 vCPUs (AMD EPYC, Intel Xeon)."]}